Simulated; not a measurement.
{"formula": "LaMnAgSi2", "space_group": "I-4m2", "property": "magnetocrystalline anisotropy and orbital moments", "method": {"name": "r²SCAN with spin–orbit coupling, in the projected form, by second variation, summed by tetrahedra", "program": "dft", "known_error": "On 20 ferromagnetic metals in our tests, given their measured structures and orders, it had the measured easy direction for 16 and the anisotropy constant within a factor of two for 10, but another order can reverse its sign. r²SCAN has no unique form for spins that can tilt. On 60 random magnets with small cells, in the DFT code but with smearing, older PAW data and coarser k-meshes, the spin–orbit part in its multicollinear form, which we trust less, differed from the projected form's by a median of 21%, and had the other sign for 6. In the projected form, second variation came within 10% of self-consistent runs for 56 of the 58 of those that had both."}, "notes": ["The anisotropy is for 0 K, and includes the dipolar energy. We haven't tested the orbital moments against measurements.", "The remaining notes are on the crystal's structure and ground state.", "r²SCAN can give a metal moments that are too large, or that the real one lacks, and can choose the wrong order."], "values": {"anisotropy_constant_MJ_per_m3": -0.42, "anisotropy_energy_meV_per_magnetic_atom": -0.25, "easy_plane_at_right_angles_to": "c", "direction_is_clear_of_the_k_point_error": true, "field_that_turns_it_out_of_the_plane_T": 2.2, "spin_magnetisation_T": 0.48, "orbital_moments_μB": {"spins along c": {"Mn": 0.005, "Ag": 0.006}, "spins along a": {"Mn": 0.008, "Ag": 0.003}}}, "structure": {"cell": {"a": 4.271, "c": 10.578}, "sites": [["La", "2a", 0, 0, 0], ["Mn", "2c", 0, 0.5, 0.25], ["Ag", "2d", 0, 0.5, 0.75], ["Si", "4e", 0, 0, 0.3862]], "relaxed_in": "r²SCAN", "starting_structure": "a calculated one from the Open Quantum Materials Database"}, "ground_state": {"method": "r²SCAN", "program": "dft", "energy_above_hull_meV_per_atom": 26, "magnetic_order": "ferromagnetic"}, "notes_on_the_results": {"notes": ["Spin–orbit coupling is added to the collinear state by second variation. In r²SCAN the spin moments within atomic spheres are La 0.04, Mn 3.79, Si −0.05 μB.", "The spins lie in the plane at right angles to c. Along c they cost 0.253 meV per magnetic atom more, so K = −0.42 MJ/m³, to within about 0.03 from the k-points and how they are summed.", "In meV per magnetic atom, the energy along a less that along c is made of −0.223 from spin–orbit coupling in second variation with smearing, −0.013 from removing the smearing and −0.017 from the dipolar fields between the atoms (without a sample's shape). Half the change in each element's spin–orbit energy is La −0.041, Mn −0.071, Ag −0.109, Si +0.000. That splits what two elements cause together equally between them, and would add up to the first part if second order were exact.", "Orbital moments are means over a site's atoms, projected on orthogonalised (Löwdin) atomic orbitals, in second variation, and positive where parallel to the atom's spin.", "As a magnet it has no easy axis, and so no magnetic hardness.", "The dipolar part is summed over the spin density of the run without spin–orbit coupling. It leaves out each atom's field on itself, taking an atom to be all the points that lie nearest to it. With touching spheres as the atoms, it would be −0.015 meV per magnetic atom, in place of −0.017.", "In its projected form, r²SCAN sees the spin density only along the direction that is being tested, so a tilt of the spins away from that direction has no exchange field.", "The finest k-mesh has 3,456 points. The directions' energies are summed on it by tetrahedra, which have no smearing but converge more slowly with the k-mesh. The density, the spin and orbital moments and the elements' shares have a Gaussian smearing of 0.1 eV. The PAW data and the cutoff, of 528 eV, are the defaults of the DFT code."]}, "run_times": {"this_property": ["r²SCAN single point (5 atoms, 432 k-points, spin-polarised): 14 s on 4 vCPUs (Intel Xeon).", "NumPy and SciPy, dipolar sum over the spin density: 2 s on 4 vCPUs (Intel Xeon).", "r²SCAN single point with force-theorem magnetic anisotropy, continued from the converged state (5 atoms, 432 k-points, 3,456-point k-mesh for the non-self-consistent bands, spin-polarised): 79 s on 4 vCPUs (Intel Xeon).", "Together these used 6.3 vCPU-minutes."]}}